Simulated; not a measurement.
{"formula": "Sr2SnSe5", "space_group": "P2_12_12", "property": "relaxed structure and ground state", "method": {"name": "revPBE+D3", "program": "dft", "in_general": "The crystal is relaxed with density functional theory in a plane-wave PAW code, using revPBE+D3, with spin. That is revPBE, a GGA functional, with the D3(BJ) correction for dispersion forces. DFT starts from a learned potential's guess (PET-MAD or PET-OMat) where that lies near the starting structure, and from the starting structure too where the guess goes far. A few collinear magnetic orders are tried wherever a moment survives, and the relaxation keeps the starting symmetry unless such an order lowers it. All this is at 0 K, for perfectly ordered crystals, without zero-point energy, spin–orbit coupling or a Hubbard U."}, "values": {"volume_Å3_per_atom": 26.0, "density_g_per_cm3": 5.5, "formation_energy_eV_per_atom": -1.244, "band_gap_eV": 0.87, "least_direct_gap_eV": 0.97, "magnetic_order": "none"}, "structure": {"cell": {"a": 12.07, "b": 16.328, "c": 8.442}, "sites": [["Sr", "4c", 0.1183, 0.1778, 0.2559], ["Sr", "4c", 0.12, 0.1786, 0.7583], ["Sr", "4c", 0.248, 0.4295, 0.2422], ["Sr", "4c", 0.2487, 0.4294, 0.7374], ["Sn", "4c", 0.0534, 0.6081, 0.4973], ["Sn", "4c", 0.0852, 0.668, 0.9854], ["Se", "2a", 0, 0, 0.3365], ["Se", "2a", 0, 0, 0.8341], ["Se", "2b", 0, 0.5, 0.2638], ["Se", "2b", 0, 0.5, 0.7262], ["Se", "4c", 0.0565, 0.8888, 0.5146], ["Se", "4c", 0.0603, 0.8893, 0.014], ["Se", "4c", 0.1273, 0.3242, 0.9947], ["Se", "4c", 0.136, 0.3172, 0.4949], ["Se", "4c", 0.126, 0.7376, 0.7145], ["Se", "4c", 0.1273, 0.7453, 0.2422], ["Se", "4c", 0.2397, 0.0708, 0.5144], ["Se", "4c", 0.2483, 0.5683, 0.9865]], "relaxed_in": "revPBE+D3", "starting_structure": "a measured one from the Crystallography Open Database", "before_relaxation": {"space_group": "P2_12_12", "cell": {"a": 12.057, "b": 16.583, "c": 8.639}, "sites": [["Sr", "4c", 0.1148, 0.1787, 0.2545], ["Sr", "4c", 0.1172, 0.1793, 0.7584], ["Sr", "4c", 0.2457, 0.4294, 0.2415], ["Sr", "4c", 0.247, 0.4291, 0.7404], ["Sn", "4c", 0.053, 0.6034, 0.5], ["Sn", "4c", 0.0927, 0.674, 0.9855], ["Se", "2a", 0, 0, 0.3489], ["Se", "2a", 0, 0, 0.8433], ["Se", "2b", 0, 0.5, 0.273], ["Se", "2b", 0, 0.5, 0.7204], ["Se", "4c", 0.0579, 0.8914, 0.5117], ["Se", "4c", 0.061, 0.8933, 0.0115], ["Se", "4c", 0.1179, 0.3254, 0.9945], ["Se", "4c", 0.1279, 0.3186, 0.495], ["Se", "4c", 0.1309, 0.7389, 0.723], ["Se", "4c", 0.1333, 0.7482, 0.2344], ["Se", "4c", 0.2424, 0.0731, 0.5132], ["Se", "4c", 0.2454, 0.5698, 0.9876]]}}, "measured": ["Measured at an unlisted temperature: a = 12.057 Å, b = 16.583 Å and c = 8.639 Å (Assoud et al., Chemistry of Materials, 2004; COD 4000404). The relaxed volume is 3.7% smaller. In the measured cell, the relaxed fractional coordinates put every atom within 0.14 Å of its measured place. One Se atom's 2 nearest Se in the measured crystal lie at a mean of 2.40 Å, and in the relaxed one the same atoms lie at a mean of 2.47 Å. Either the calculation or the measurement may be at fault, since published coordinates are often much less sure than the cell."], "notes_on_the_results": {"notes": ["Relaxed Sr₂SnSe₅: space group P2_12_12, 64 atoms in the primitive cell, 26.00 Å³ per atom, 5.50 g/cm³", "Neighbours: Sr1, Sr2, Sr3 and Sr4 have 9 Se at 3.05 to 3.50 Å. Sn1 has 6 Se at 2.57 to 3.23 Å. Sn2 has 4 Se at 2.55 to 2.60 Å [SnSe₄, with angles of 98 to 143°]. Se1 and Se2 have 2 Se at 2.45 to 2.47 Å (104° apart) and 4 Sr at 3.30 to 3.32 Å. Se3 and Se4 have 2 Sn at 2.70 to 2.72 Å (87 to 88° apart) and 2 Sr at 3.21 to 3.22 Å. Se5 has 2 Se at 2.45 and 3.11 Å and 4 Sr at 3.16 to 3.24 Å. Se6 has 1 Se at 2.47 Å and 4 Sr at 3.16 to 3.26 Å. Se7, Se8, Se11 and Se12 have 1 Sn at 2.55 to 2.59 Å and 4 Sr at 3.05 to 3.25 Å. Se9 has 2 Sn at 2.60 and 2.93 Å, 1 Se at 3.11 Å and 3 Sr (1 at 3.25, 1 at 3.29 and 1 at 3.50 Å). Se10 has 2 Sn at 2.56 and 3.23 Å and 3 Sr (1 at 3.22, 1 at 3.24 and 1 at 3.36 Å). The shortest Sn–Sn distance is 3.76 Å.", "Formation energy: −1.244 eV per atom, from fcc Sr (space group Fm-3m), white Sn (space group I4_1/amd; revPBE+D3 puts this form 96 meV per atom lower than grey Sn) and trigonal Se (space group P3_121).", "Magnetism: no moments survive from a start with parallel spins.", "Band gap (revPBE+D3): 0.87 eV, indirect, from the zone-boundary point k = (0, 0, 0.5) to Γ. The least direct gap is 0.97 eV, at a point near k = (0, 0.17, 0). Here k is in the reciprocal axes of the conventional cell."]}, "run_times": {"this_calculation": ["The learned potential PET-MAD, first guess at the structure, which DFT may not use (64 atoms): 13 s on 4 vCPUs (AMD EPYC).", "revPBE+D3 single point, 2 runs (64 atoms): 82 s (8 k-points, spin-polarised) and 95 s (45 k-points) on 16 vCPUs.", "revPBE+D3 relaxation, 2 runs (64 atoms): 78 s (8 k-points, 8 steps) and 3.2 min (12 k-points, 6 steps) on 16 vCPUs (Intel Xeon).", "revPBE+D3 single point with band energies, 3 runs (64 atoms, 18 k-points): from 65 s (bands at 7 k-points) to 3.0 min (bands at 36 k-points) on 16 vCPUs, summing to 6.5 min.", "s-dftd3, D3 dispersion energies at several volumes (64 atoms): 1 s on 4 vCPUs (AMD EPYC).", "Together these used 3.8 vCPU-hours."]}}